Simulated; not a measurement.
{"formula": "CuAuSe4", "space_group": "P2/c", "property": "optical response and colour of a metal", "method": {"name": "r²SCAN", "program": "dft", "known_error": "In our tests on 21 metals, its reflectance near 633 nm missed the measured one by 4 percentage points in the median, but by 19 to 28 in copper, TiN and AuAl₂, and in an earlier test by 38 in VN."}, "notes": ["The spectrum is that of independent particles, without local fields or spin–orbit coupling. The free electrons' damping isn't calculated, but taken as 0.1 eV. The transitions between bands are smeared by 0.1 eV, and their lifetimes, which would smooth peaks and dips, are left out.", "A reflectance is a flat surface's at normal incidence, and the colour is that of its mirror reflection in daylight. They and ε are means over polarisations. The film is free-standing and has that mean ε, and the sunlight is AM1.5G. The sphere is far smaller than the wavelength, and a value for a range is a mean over photon energy.", "The remaining notes are on the crystal's structure and ground state.", "r²SCAN puts Cu's and Ag's filled d levels too high, so such a compound's gap is typically 0.6 to 1.1 eV too narrow, and can close."], "caution": "Some of these results are doubtful; see the notes after them.", "structure": {"cell": {"a": 8.059, "b": 4.344, "c": 9.111, "beta": 123.81}, "sites": [["Cu", "2e", 0, 0.0459, 0.25], ["Au", "2b", 0.5, 0.5, 0], ["Se", "4g", 0.1927, 0.4129, 0.1962], ["Se", "4g", 0.2863, 0.1119, 0.0321]], "relaxed_in": "r²SCAN", "starting_structure": "a calculated one from the Alexandria database"}, "values": {"unscreened_plasma_energy_of_free_electrons_eV": null, "polarisation_of_plasmon_and_onset": "none, as they are those of the mean ε", "lowest_plasmon_eV": null, "interband_onset_eV": 0.49, "reflectance_percent": {"450 nm": 41, "550 nm": 41, "633 nm": 42, "650 nm": 42}, "permittivity_at_633_nm": {"ε1": 5.7, "ε2": 13}, "interband_ε2": {"0.5 eV": 1.4, "0.75 eV": 17, "1 eV": 24, "1.25 eV": 23, "1.5 eV": 17, "2 eV": 12, "3 eV": 10, "5 eV": 7.7}, "colour_CIELAB": {"L*": 70, "a*": 0, "b*": -1, "C*": 1}, "sunlight_absorbed_by_an_opaque_piece_percent": 55, "daylight_through_a_10_nm_film_percent": 35, "width_of_hyperbolic_range_eV": 0.0, "absorption_of_a_small_sphere_in_water_um2_per_um3": {"400 to 700 nm": 16, "700 to 1350 nm": 4.8}, "mean_interband_ε2_from_800_to_2500_nm": 18}, "ground_state": {"method": "r²SCAN", "program": "dft", "energy_above_hull_meV_per_atom": 0, "magnetic_order": "none"}, "notes_on_the_results": {"notes": ["In this method it is a semimetal, whose few free carriers depend on how the Fermi level is smeared. Their plasma energy comes out about 0.3 eV (0.3 at 19° from a, 0.3 at 15° from c and 0.2 along b), which is too rough to count as a value, and the plasmon gets none either.", "Up to 8 eV, the mean ε₂ of the transitions between bands has local peaks of 25 at 1.1 eV and 9.5 at 4.5 eV. It first reaches 1 at 0.49 eV.", "At 633 nm, depending on the polarisation, the reflectance runs from 35 to 45%, a contrast of 10 points.", "Between 0.5 and 5 eV, a small sphere of it in water absorbs with its most prominent peak at 3.44 eV, where its cross-section for each volume is 29 μm² per μm³ and ε is 2.1 + 5.3i for the polarisation that absorbs most. By 5 eV that cross-section has risen further, to 51. The sphere's plasmon needs ε₁ near −3.5 and a small ε₂.", "From 4.48 eV to 8 eV, the highest that is looked at, ε₁ is negative for one polarisation and positive for another, and that is the widest of several such stretches. But to count as hyperbolic it has to be larger in size than ε₂ in both, and no such range is 0.05 eV wide. Within that stretch it comes nearest at 5.83 eV, where ε is −1.8 + 6.4i at 16° from c and 1.7 + 6.1i along b."]}, "run_times": {"this_property": ["r²SCAN single point with independent-particle optics (12 atoms, 120 k-points, 60-point k-mesh for the optics, 177 bands, k·p interpolation between the k-points): 64 s on 4 vCPUs (AMD EPYC)."]}}